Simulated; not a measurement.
{"series": "Loss of C4H6 from Rh(C4H6)Z as a neutral molecule, in the gas", "what_changes": "the ligand Z, which stays", "about": "These values are gathered from the members' own records, and the series may have further members that aren't given here. A pair of members is compared in the methods that have both. The methods disagree on it if two put it in opposite orders, each by more than any stated margin, and it's otherwise too close to tell if one is within that margin. Signs are counted likewise. A percentage is null where the mean size is within the margin. Agreement between methods doesn't show that they're right.", "quantities": [{"quantity": "the reaction's enthalpy at 298 K, in kJ/mol", "methods_and_checks": ["Single points, in Gaussian bases, on PBE0-D3(BJ) structures, with shared vibrational and spin–orbit terms. CCSD(T) is in a triple-zeta basis, with MP2's correction to quadruple zeta. A member may never have been made. The check that follows covers only the members that are marked as within it. On 25 measured binding enthalpies of neutral ligands (mostly CO on transition metals, and amines and ethers on group 13), ωB97M-V is off by a mean of 13 kJ/mol (12%), and misses the marks that were set beforehand."], "members": [{"member": "RhCp(C4H6) (Z = Cp)", "note": "ωB97M-V's reaction energy is 47 kJ/mol below CCSD(T)'s 361 (both electronic), so the main value is unsure.", "ωB97M-V": 305.1, "PBE0-D3(BJ)": 325.1, "r²SCAN-D4": 346.4, "ωB97M(2)": 366.3, "CCSD(T)": 351.7}, {"member": "Rh(MeCp)(C4H6) (Z = MeCp, methylcyclopentadienyl)", "note": "ωB97M-V's reaction energy is 46 kJ/mol below CCSD(T)'s 367 (both electronic), so the main value is unsure.", "ωB97M-V": 310.6, "PBE0-D3(BJ)": 329.7, "r²SCAN-D4": 350.1, "ωB97M(2)": 371.6, "CCSD(T)": 356.9}, {"member": "Rh(acac)(C4H6) (Z = acac, acetylacetonato)", "note": "ωB97M-V's reaction energy is 42 kJ/mol below CCSD(T)'s 337 (both electronic), so the main value is unsure. In ωB97M-V, Rh(acac) is a mixture of spins (⟨S²⟩ is 0.20, against 0.00 for a pure singlet), and its energy isn't corrected for that. In ωB97M-V the triplet of Rh(acac) is only 6 kJ/mol higher, which is too little to be sure of its spin.", "ωB97M-V": 285.5, "PBE0-D3(BJ)": 304.7, "r²SCAN-D4": 326.2, "ωB97M(2)": 334.2, "CCSD(T)": 327.4}], "agreement": {"margin": 4.0, "all methods": {"on_each_member's_sign": {"agree": 3, "disagree": 0}, "on_each_pair's_order": {"agree": 2, "disagree": 0, "too_close_to_tell": 1}}, "PBE0-D3(BJ) against ωB97M-V": {"on_each_member's_sign": {"agree": 3, "disagree": 0}, "on_each_pair's_order": {"agree": 3, "disagree": 0}, "mean_difference": 19.4, "mean_absolute_difference_as_percent_of_the_mean_size": 6.5, "mean_absolute_difference_in_changes_between_members_as_percent_of_their_mean_size": 3.6}, "r²SCAN-D4 against ωB97M-V": {"on_each_member's_sign": {"agree": 3, "disagree": 0}, "on_each_pair's_order": {"agree": 2, "disagree": 0, "too_close_to_tell": 1}, "mean_difference": 40.5, "mean_absolute_difference_as_percent_of_the_mean_size": 13.5, "mean_absolute_difference_in_changes_between_members_as_percent_of_their_mean_size": 7.2}, "ωB97M(2) against ωB97M-V": {"on_each_member's_sign": {"agree": 3, "disagree": 0}, "on_each_pair's_order": {"agree": 3, "disagree": 0}, "mean_difference": 57.0, "mean_absolute_difference_as_percent_of_the_mean_size": 19.0, "mean_absolute_difference_in_changes_between_members_as_percent_of_their_mean_size": 49.8}, "CCSD(T) against ωB97M-V": {"on_each_member's_sign": {"agree": 3, "disagree": 0}, "on_each_pair's_order": {"agree": 3, "disagree": 0}, "mean_difference": 44.9, "mean_absolute_difference_as_percent_of_the_mean_size": 15.0, "mean_absolute_difference_in_changes_between_members_as_percent_of_their_mean_size": 18.7}}}]}